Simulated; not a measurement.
{"reaction": "[AsO₂(OH)₂]⁻ + H₃PO₄ ⇌ [As(HPO₄)(OH)₄]⁻", "what": "Exchange of hydroxide, oxide or water for H₃PO₄, to give As(V) with 1 × phosphate, at a net charge of −1", "ligand": {"name": "phosphate", "as_a_neutral_molecule": "H₃PO₄", "SMILES_without_its_movable_protons,_and_with_its_donors_numbered": "[O-:1]P([O-:2])([O-:3])=[O:4]"}, "about": "An equilibrium in water at 25 °C and infinite dilution, of the sort that decides what wet etches, cleans and polishes dissolve and keep in solution. A complex here has one central atom, and is given in its lowest form found, with whatever number of bound waters that has. Ions and ligands are crossed to fill series, so many of these species would really precipitate, polymerise or react further, or form too slowly to be seen, and none of that is considered.", "series": ["Exchange of hydroxide, oxide or water for H₃PO₄, to give M(V) with 1 × phosphate, at a net charge of −1", "Exchange of hydroxide, oxide or water for L, with a charge of 0, to give As(V) with 1 × L, at a net charge of −1", "Exchange of hydroxide, oxide or water for H₃PO₄, to give As(V) with n × phosphate, at a net charge of −1", "Exchange of hydroxide, oxide or water for H₃PO₄, to give As(V) with 1 × phosphate, at a net charge of q"], "method": {"solvent": "There are two models of the water, both inside a continuum. The fuller one gives each solute 12 explicit outer waters, beyond any that are bound to its centre. The other has no outer waters. The continuum has no hydrogen bonds, and hydrates small or highly charged ions too weakly, so without outer waters a reaction that neutralises charge is often too favourable by many powers of ten.", "structures": "The learned potential OrbMol-v2, with a cheap continuum and corrections from DFT, searched the number of bound waters, the donors, the protons' places, the shape and the conformation. The lowest forms were then relaxed in B3LYP-D4 by PySCF, in C-PCM water with SMD's radii, with def2-SVP on H to F, def2-TZVP on heavier atoms (less the main groups' f functions), and diffuse functions on N, chalcogens and halogens. They were ranked by their free energy in ωB97M-V, the main method, less 8 kJ/mol for each bound water, which is our estimate of its gain from outer waters. The lowest was given outer waters, as were any close second and any likely form with one or two more bound waters, which may last only among outer ones. The lowest of those was then taken, by that method and the potential's vibrations, or by DFT's own where those were in doubt. It's used in every method. The model with no outer waters uses the form from which that cluster was begun, which needn't be its own lowest. Except under its clusters, a species is described below as it is with no outer waters.", "outer_waters": "The learned potential searched about 250 arrangements of the outer waters on that form, and B3LYP-D4 relaxed the whole of the likeliest cluster in which the solute keeps its protons and ligands. Its vibrations are from one-sided differences of DFT's forces, less the potential's estimate of their anharmonic error. A solute X has the chemical potential of X(H₂O)₁₂, less that of (H₂O)₁₂ at a twelfth of the liquid's concentration. One minimum so stands for the liquid's many arrangements. Bound waters may come off as it relaxes, which leaves more than 12 outer ones, and those further ones are subtracted at water's own chemical potential. The solute's conformation isn't searched again among the waters, so it may keep an inner hydrogen bond that they would really open. A free ligand, or an ion with only water's ligands, usually has the mean of two or three independent searches. Any CCSD(T) value with outer waters is ωB97M-V's, plus what CCSD(T) changes in the reaction without them, in which each proton is for this counted as H₃O⁺ less H₂O. There is none if a species has another form among the waters.", "free_energies": "All methods share the terms for nuclear motion: a rigid rotor with B3LYP-D4's unscaled harmonic vibrations, from differences of its forces, with Grimme's free-rotor entropy for modes under about 100 cm⁻¹. Small imaginary wavenumbers, which waters' nearly free turns often give, count as real. The terms include the spin's multiplicity and the symmetry number, which for a complex and its clusters is that of its donors on the nearest ideal polyhedron, halved if it's chiral and its ligand isn't. A linear complex has the whole molecule's, if that is larger. Other forms, conformers and orbital degeneracy aren't counted. Solutes are at 1 mol/L, and water is the pure liquid.", "energies": "Final energies are single points by PySCF, in the def2-TZVPD basis with density fitting, in SMD's continuum of water at 25 °C, with SMD18's radii for Br and I and at least 2 Å for each metal. Elements past Kr have def2's scalar-relativistic core potentials, and there is no other relativity, no spin–orbit coupling and no counterpoise correction. The second continuum is C-PCM, with 1.2 times the van der Waals radii (1.32 Å for H, and at least 2.4 Å for metals) and no surface tensions. The values in a vacuum are on the same structures. There most ions with two or more negative charges don't bind their last electrons, which only the basis holds in. CCSD(T) is a composite estimate of its basis limit in a vacuum, with ωB97M-V's solvation energy added: Hartree–Fock in quadruple zeta, MP2's correlation extrapolated from triple and quadruple zeta (both by PySCF), and Psi4's DLPNO-CCSD(T) less its local MP2 in triple zeta, with its normal cut-offs, but for a tight one on pairs and looser ones on triples. The bases are jun-cc-pV(n+d)Z for H, B to F and Al to Cl, cc-pwCVnZ for the d block, and aug-cc-pwCVnZ less its highest diffuse shell for the heavier p block, with core potentials from Cu on. The d block's outer cores and the heavier p block's d shells are correlated, and other cores are frozen. On 14 small reactions of ours, the local approximation was 0.014 eV (0.6% of their mean size) from canonical CCSD(T) on average, and at most 0.04 eV (3%), and bound every complex a little too weakly.", "water": "With outer waters, a water molecule's chemical potential is the step from (H₂O)₁₂ to (H₂O)₁₃, by the means of about 16 searches of each. Without them, it's that of one molecule in the continuum, at 55.34 mol/L.", "properties": "Charges, spins and Wiberg's bond orders are of ωB97M-V's orbitals in SMD, in intrinsic atomic orbitals that are built on the free atoms' Hartree–Fock orbitals. The frontier levels are that calculation's too, where the lowest empty one is often a diffuse state, and the dipole is about the centre of mass.", "tests": "Of 464 species that were searched again with twice the starts, 13 came out over 14 kJ/mol lower with outer waters, which is 2.5 powers of ten in a constant, and 13 as much higher. The largest fall was 25 kJ/mol. Of 925 searches of outer waters on ions that had several, 1 ended over 25 kJ/mol above their middle one, or the lower of two. Such a stray is left out, but wouldn't be noticed in a complex with a ligand, which nearly always has only one. In 189 reactions with no outer waters, ωB97M-V/def2-QZVPPD was 2.9 kJ/mol from the main method on average (4.2% of their free energies' mean size). In 189 reactions with no outer waters, ωB97M-V by Psi4 was 0.9 kJ/mol from the main method on average (1.3% of their free energies' mean size).", "runs": "The runs below include those on rival forms, whose warnings needn't apply to the forms that are used."}, "results": [{"model": "with 12 outer waters", "equation": "[AsO₂(OH)₂]⁻ + H₃PO₄ ⇌ [As(HPO₄)(OH)₄]⁻", "known_error": "We found too few measured constants of this sort to check it. As a rough guide, this is the check of our binding constants. Against 553 binding constants that were measured, or follow from measured constants, ωB97M-V's values with 12 outer waters were 2.5 powers of ten off on average (50% of their mean size), with a mean error of +1.8.", "scatter": "Independent searches of one solute's outer waters scatter by about 6 kJ/mol, which here is a standard deviation of about 1.3 in the value.", "log₁₀ K of exchange": {"ωB97M-V": -4.9, "PBE0-D3(BJ)": -8.7, "r²SCAN-D4": -8.3, "CCSD(T)": -8.4}, "agreement": "The 4 methods agree in sign, and span 3.8, or 78% of ωB97M-V's value. They share the structures and the model of the water, whose errors aren't in that spread."}, {"model": "with no outer waters", "equation": "[AsO₂(OH)₂]⁻ + H₃PO₄ ⇌ [As(HPO₄)(OH)₄]⁻", "known_error": "We found too few measured constants of this sort to check it. As a rough guide, this is the check of our binding constants. Against 553 binding constants that were measured, or follow from measured constants, ωB97M-V's values with no outer waters were 9.3 powers of ten off on average (185% of their mean size), with a mean error of +9.3.", "log₁₀ K of exchange": {"ωB97M-V": 1.5, "PBE0-D3(BJ)": 1.7, "r²SCAN-D4": 2.5, "LC-ωPBE-D3(BJ)": 1.8, "CCSD(T)": -1.9}, "agreement": "The 5 methods differ in sign, and span 4.4, or 293% of ωB97M-V's value. They share the structures and the model of the water, whose errors aren't in that spread.", "in_another_continuum": {"ωB97M-V in C-PCM": 2.7}}], "free_energy's_parts_kJ_per_mol": {"ωB97M-V energy in a vacuum": -146.8, "ωB97M-V SMD solvation": 75.2, "B3LYP-D4 nuclear motion, with spin and symmetry": 62.8, "total with no outer waters": -8.7, "ωB97M-V change to the model with outer waters": 36.8, "total with 12 outer waters": 28.1}, "species": [{"species": "[AsO₂(OH)₂]⁻", "spin": "singlet", "coordination_number": 4, "shape": "tetrahedral", "bonds_to_the_centre": [{"donor": "O", "B3LYP-D4_lengths_Å": [1.654, 1.66], "ωB97M-V_bond_orders": [1.12, 1.11]}, {"donor": "OH", "B3LYP-D4_lengths_Å": [1.787, 1.787], "ωB97M-V_bond_orders": [0.69, 0.69]}], "ωB97M-V_charges_e": {"As": 2.11, "OH, on average": -0.45, "O, on average": -1.1}, "most_positive_proton": {"on": "O", "ωB97M-V_charge_e": 0.419, "B3LYP-D4_bond_length_Å": 0.973}, "ωB97M-V_levels_eV": {"highest filled": -10.244, "lowest empty": 0.754}, "ωB97M-V_dipole_D": 7.17, "ωB97M-V_SMD_solvation_energy_kJ_per_mol": -327.8, "CCSD_T1_diagnostic": 0.016, "B3LYP-D4_zero_point_energy_kJ_per_mol": 85.8, "symmetry_number": 2, "searched": {"relaxations by the learned potential": 264, "constitutions ranked by DFT": 10, "forms that DFT began to relax": 4}, "its_clusters_with_outer_waters": [{"hydrogen_bonds_given_to_the_outer_waters": 2, "hydrogen_bonds_taken_from_them": 6, "ωB97M-V_charge_on_them_e": -0.26, "B3LYP-D4_bonds_to_the_centre_Å": {"O": [1.666, 1.681], "OH": [1.752, 1.754]}, "ωB97M-V_chemical_potential_less_that_with_no_outer_waters_kJ_per_mol": -14.2}, {"hydrogen_bonds_given_to_the_outer_waters": 2, "hydrogen_bonds_taken_from_them": 8, "ωB97M-V_charge_on_them_e": -0.33, "B3LYP-D4_bonds_to_the_centre_Å": {"O": [1.673, 1.679], "OH": [1.744, 1.756]}, "ωB97M-V_chemical_potential_less_that_with_no_outer_waters_kJ_per_mol": -25.2}, {"hydrogen_bonds_given_to_the_outer_waters": 2, "hydrogen_bonds_taken_from_them": 7, "ωB97M-V_charge_on_them_e": -0.28, "B3LYP-D4_bonds_to_the_centre_Å": {"O": [1.665, 1.678], "OH": [1.757, 1.757]}, "ωB97M-V_chemical_potential_less_that_with_no_outer_waters_kJ_per_mol": -21.3}]}, {"species": "H₃PO₄", "spin": "singlet", "the_ligands'_movable_protons_are_on": {"phosphoryl O": 3}, "most_positive_proton": {"on": "O", "ωB97M-V_charge_e": 0.447, "B3LYP-D4_bond_length_Å": 0.974}, "ωB97M-V_most_negative_donor's_charge_e": -1.07, "ωB97M-V_levels_eV": {"highest filled": -11.411, "lowest empty": 0.732}, "ωB97M-V_dipole_D": 5.22, "ωB97M-V_SMD_solvation_energy_kJ_per_mol": -77.8, "CCSD_T1_diagnostic": 0.0125, "B3LYP-D4_zero_point_energy_kJ_per_mol": 125.3, "symmetry_number": 1, "searched": {"relaxations by the learned potential": 176, "constitutions ranked by DFT": 1, "forms that DFT began to relax": 5}, "its_clusters_with_outer_waters": [{"hydrogen_bonds_given_to_the_outer_waters": 3, "hydrogen_bonds_taken_from_them": 3, "ωB97M-V_charge_on_them_e": 0.23, "ωB97M-V_chemical_potential_less_that_with_no_outer_waters_kJ_per_mol": -22.8}, {"hydrogen_bonds_given_to_the_outer_waters": 3, "hydrogen_bonds_taken_from_them": 5, "ωB97M-V_charge_on_them_e": 0.2, "ωB97M-V_chemical_potential_less_that_with_no_outer_waters_kJ_per_mol": -31.6}, {"hydrogen_bonds_given_to_the_outer_waters": 3, "hydrogen_bonds_taken_from_them": 4, "ωB97M-V_charge_on_them_e": 0.23, "ωB97M-V_chemical_potential_less_that_with_no_outer_waters_kJ_per_mol": -32.0}]}, {"species": "[As(HPO₄)(OH)₄]⁻", "spin": "singlet", "coordination_number": 5, "shape": "trigonal bipyramidal", "opposite_each_other": ["OH and phosphoryl O of HPO₄"], "bonds_to_the_centre": [{"donor": "phosphoryl O of HPO₄", "B3LYP-D4_lengths_Å": [1.883], "ωB97M-V_bond_orders": [0.54]}, {"donor": "OH", "B3LYP-D4_lengths_Å": [1.74, 1.765, 1.766, 1.811], "ωB97M-V_bond_orders": [0.82, 0.76, 0.76, 0.67]}], "ωB97M-V_charges_e": {"As": 2.16, "HPO₄": -1.44, "OH, on average": -0.43}, "the_ligands'_movable_protons_are_on": {"phosphoryl O": 1}, "most_positive_proton": {"on": "O", "ωB97M-V_charge_e": 0.425, "B3LYP-D4_bond_length_Å": 0.972}, "ωB97M-V_levels_eV": {"highest filled": -10.3, "lowest empty": 0.549}, "ωB97M-V_dipole_D": 12.97, "ωB97M-V_SMD_solvation_energy_kJ_per_mol": -330.3, "CCSD_T1_diagnostic": 0.0141, "B3LYP-D4_zero_point_energy_kJ_per_mol": 222.6, "symmetry_number": 3, "searched": {"relaxations by the learned potential": 660, "constitutions ranked by DFT": 62, "forms that DFT began to relax": 14}, "other_forms": [{"form": "[AsO(HPO₄)(OH)₂]⁻", "spin": "singlet", "shape": "tetrahedral", "donors": {"phosphoryl O of HPO₄": 1, "OH": 2, "O": 1}, "the_ligands'_movable_protons_are_on": {"phosphoryl O": 1}, "free_energy_above_it_with_no_outer_waters_kJ_per_mol": {"ωB97M-V": -3.7, "PBE0-D3(BJ)": -5.3, "r²SCAN-D4": 1.3, "LC-ωPBE-D3(BJ)": -4.7}}, {"form": "[AsO(H₂PO₄)(OH)₃]⁻", "spin": "singlet", "shape": "trigonal bipyramidal", "donors": {"phosphoryl O of H₂PO₄": 1, "OH": 3, "O": 1}, "the_ligands'_movable_protons_are_on": {"phosphoryl O": 2}, "free_energy_above_it_with_no_outer_waters_kJ_per_mol": {"ωB97M-V": 9.5, "PBE0-D3(BJ)": 9.3, "r²SCAN-D4": 8.5, "LC-ωPBE-D3(BJ)": 11.8}}], "B3LYP-D4_harmonic_wavenumbers_cm⁻¹": "44 60 145 162 199 234 264 273 277 301 325 338 376 386 419 430 439 486 532 559 604 650 695 740 803 849 886 1001 1028 1051 1073 1105 1194 1392 2885 3734 3737 3763 3772", "B3LYP-D4_atoms_Å": "As 0.000 0.000 0.000; O 2.824 -1.464 -2.031; P 2.356 -2.044 -0.591; O 1.701 -0.794 0.151; O 3.545 -2.487 0.194; O 1.262 -3.033 -0.914; O 0.682 1.173 -1.132; O -0.772 -1.463 -0.540; O 0.183 0.300 1.730; O -1.614 0.815 -0.104; H 3.612 -0.898 -1.981; H 1.627 0.976 -1.260; H -0.076 -2.183 -0.697; H -0.616 0.756 2.049; H -1.519 1.774 0.013", "forms_compared_with_outer_waters": {"about": "Each is from its own search, and as DFT left it. Their free energies are by ωB97M-V and the learned potential's vibrations, and are unsure by about 10 kJ/mol. ", "forms": [{"form": "[As(HPO₄)(OH)₄]⁻", "spin": "singlet", "shape": "trigonal bipyramidal", "donors": {"phosphoryl O of HPO₄": 1, "OH": 4}, "the_ligands'_movable_protons_are_on": {"phosphoryl O": 1}, "free_energy_kJ_per_mol": 0}, {"form": "[AsO(HPO₄)(OH)₂]⁻", "spin": "singlet", "shape": "tetrahedral", "donors": {"phosphoryl O of HPO₄": 1, "OH": 2, "O": 1}, "the_ligands'_movable_protons_are_on": {"phosphoryl O": 1}, "free_energy_kJ_per_mol": 1}]}, "its_clusters_with_outer_waters": [{"hydrogen_bonds_given_to_the_outer_waters": 4, "hydrogen_bonds_taken_from_them": 8, "ωB97M-V_charge_on_them_e": -0.16, "B3LYP-D4_bonds_to_the_centre_Å": {"phosphoryl O of HPO₄": [1.889], "OH": [1.748, 1.751, 1.76, 1.813]}, "ωB97M-V_chemical_potential_less_that_with_no_outer_waters_kJ_per_mol": -12.2}], "the_first_cluster's_B3LYP-D4_atoms_Å": "As 0.000 0.000 0.000; O 2.987 -1.236 -1.721; P 2.178 -2.188 -0.711; O 1.428 -1.208 0.270; O 3.155 -2.977 0.129; O 1.177 -2.956 -1.534; O 1.154 1.296 -0.294; O -0.689 -1.011 -1.252; O -0.398 -0.331 1.669; O -1.375 1.136 -0.325; H 3.442 -0.495 -1.231; H 2.096 1.023 -0.134; H -0.122 -1.813 -1.426; H -0.966 0.398 2.096; H -1.249 1.975 0.165; O 5.506 -3.876 -1.050; H 4.689 -3.584 -0.588; H 5.423 -3.450 -1.929; O -0.215 -4.568 0.376; H 0.189 -4.049 -0.351; H 0.517 -4.658 1.019; O -0.304 3.318 1.186; H -0.295 4.252 0.928; H 0.487 2.917 0.778; O 2.196 -4.661 1.999; H 2.571 -4.081 1.284; H 2.553 -5.544 1.819; O -1.640 1.576 2.935; H -1.262 2.338 2.449; H -2.614 1.601 2.760; O -3.903 0.178 0.048; H -2.988 0.507 -0.137; H -4.431 0.451 -0.717; O 3.989 -3.471 3.878; H 3.342 -3.931 3.300; H 4.201 -2.661 3.379; O 3.805 0.667 -0.023; H 4.045 0.125 0.773; H 4.494 1.339 -0.132; O -4.328 1.465 2.411; H -4.734 2.330 2.246; H -4.276 1.029 1.523; O 4.117 -1.138 2.023; H 3.290 -0.870 2.494; H 3.827 -1.837 1.393; O 4.853 -2.471 -3.449; H 4.189 -1.980 -2.919; H 5.489 -1.798 -3.735; O 1.827 -0.406 3.374; H 1.063 -0.389 2.756; H 1.877 0.494 3.729"}], "run_times": ["a search by a learned potential (OrbMol-v2, with a cheap continuum), with single points by B3LYP-D4 in C-PCM water in PySCF, 3 runs (3 to 13 atoms): 18 to 64 s each on 8 vCPUs (AMD EPYC, Intel Xeon).", "relaxation of the likeliest forms by B3LYP-D4 in C-PCM water, in PySCF, 4 runs (13 to 18 atoms): 96 to 540 s each on 8 vCPUs (AMD EPYC, Intel Xeon).", "a search by a learned potential (OrbMol-v2, with a cheap continuum), with single points and forces by B3LYP-D4 in C-PCM water in PySCF (13 atoms): 88 s on 8 vCPUs (AMD EPYC).", "relaxation of the likeliest forms by B3LYP-D4 in C-PCM water, in PySCF, 2 runs (3 to 8 atoms): 17 to 136 s each on 4 vCPUs (AMD EPYC).", "vibrations by B3LYP-D4 in C-PCM water, in PySCF, 3 runs (3 to 8 atoms): 5 to 113 s each on 4 vCPUs (AMD EPYC).", "def2-TZVPD single points in PySCF, in four functionals in SMD water, and in ωB97M-V also in C-PCM and a vacuum, 12 runs (3 to 18 atoms): 11 to 597 s each on 4 vCPUs (AMD EPYC, Intel Xeon).", "a search for forms with more bound waters by a learned potential (OrbMol-v2, with a cheap continuum), with single points by B3LYP-D4 in C-PCM water in PySCF, 2 runs (13 to 18 atoms): 39 to 41 s each on 8 vCPUs (AMD EPYC).", "a search of outer waters by a learned potential (OrbMol-v2, with a cheap continuum), 8 runs (43 to 51 atoms): 589 to 966 s each on 32 vCPUs (AMD EPYC).", "relaxation with outer waters by B3LYP-D4 in C-PCM water, in PySCF, 8 runs (43 to 51 atoms): 324 to 1,259 s each on 16 vCPUs (AMD EPYC, Intel Xeon).", "vibrations with outer waters by B3LYP-D4 in C-PCM water, in PySCF, 8 runs (43 to 51 atoms): 1,465 to 2,359 s each on 32 vCPUs (AMD EPYC, Intel Xeon).", "def2-TZVPD single points in PySCF, in three functionals in SMD water, 7 runs (43 to 48 atoms): 516 to 1,271 s each on 16 vCPUs (AMD EPYC, Intel Xeon).", "a search by a learned potential (OrbMol-v2, with a cheap continuum), with single points by B3LYP-D4 in C-PCM water in PySCF (18 atoms): 185 s on 16 vCPUs (Intel Xeon).", "a search by a learned potential (OrbMol-v2, with a cheap continuum), with single points and forces by B3LYP-D4 in C-PCM water in PySCF, 2 runs (18 atoms): 275 to 403 s each on 16 vCPUs (AMD EPYC, Intel Xeon).", "vibrations by B3LYP-D4 in C-PCM water, in PySCF, 3 runs (12 to 15 atoms): 128 to 243 s each on 16 vCPUs (AMD EPYC, Intel Xeon).", "def2-TZVPD single points in PySCF, in three functionals in SMD water (51 atoms): 747 s on 32 vCPUs (AMD EPYC)."]}